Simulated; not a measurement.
{"formula": "TiGe2O6", "space_group": "C2/c", "property": "point defect", "of": {"defect": "Cl on O's site", "site": ["O", "8f", 0.1346, 0.4768, 0.9442]}, "method": {"name": "HSE06 supercell at one k-point, with the atoms held where r²SCAN left them after a search in PBEsol, and corrected for its size", "program": "VASP 6.6.1, with our DFT code for the band gap and the permittivities, and pydefect 0.10.1 for the correction", "known_error": "Twenty donors' levels were 0.13 eV from measured ones on average, but the eight deeper than 0.1 eV were 0.3 off and the worst 1.2."}, "notes": ["In such a compound of Ti, HSE06's gap may be too wide as well as too narrow, and the levels' depths err with it.", "The remaining notes are on the crystal's structure and ground state.", "In a wide-gap oxide of Ti, V, Nb, Ta, Mo or W, the gap in r²SCAN is typically 0 to 15% below the measured edge of absorption, by our tests."], "caution": "Some of these results are doubtful; see the notes after them.", "values": {"host_band_gap_eV": 5.13, "stable_charges": [1, 0, -1], "further_charges_may_be_stable": true, "transition_levels": [{"charges": "+1/0", "above_valence_band_eV": 4.11, "below_conduction_band_eV": 1.01}, {"charges": "0/-1", "above_valence_band_eV": 4.38, "below_conduction_band_eV": 0.74}]}, "structure": {"cell": {"a": 9.968, "b": 8.89, "c": 5.554, "beta": 109.84}, "sites": [["Ti", "4e", 0, 0.1019, 0.25], ["Ge", "8f", 0.2049, 0.4139, 0.2571], ["O", "8f", 0.1075, 0.0681, 0.6252], ["O", "8f", 0.1346, 0.4768, 0.9442], ["O", "8f", 0.1418, 0.23, 0.2448]], "relaxed_in": "r²SCAN", "starting_structure": "a calculated one from the Alexandria database"}, "ground_state": {"method": "r²SCAN", "program": "our DFT code", "energy_above_hull_meV_per_atom": 51, "magnetic_order": "none"}, "notes_on_the_results": {"notes": ["Charges from +1 to −3 were calculated, in a supercell of 72 atoms whose images lie 10.0 Å apart. There, at one mean-value k-point, away from Γ, VASP relaxed 23 defect structures with PBEsol, and then, with r²SCAN, the best at each charge that the defect held. A relaxation stops, often at its first step in the second functional, once it is predicted to gain under 4 meV more in the first or 8 meV in the second, and that gain is counted. One that runs out of steps may have up to 50 meV left. The size correction (after Kumagai and Oba) uses a static permittivity of 9.3 to 13.0 by axis. Of two sites it is on the one that is lowest at a charge of +1, by 0.07 eV in PBEsol. Its other charges were started only there, and on another site its levels may differ.", "VASP then ran HSE06 on five of the defect's structures and on the perfect cell, with the atoms held. Those are the states that were stable in r²SCAN or might become so, and the hybrid hasn't tested any other charge. The valence-band top is the perfect cell's highest level, moved by r²SCAN's step from its k-point to the true top, and the gap of 5.1 eV is HSE06's by our DFT code.", "The study in r²SCAN has these doubts. A charge more negative than −1 would be unusual for this defect, and isn't counted. Its last electrons may be trapped on the host's atoms beside it. By this method an electron also traps itself in the perfect crystal, by 0.65 eV, so no more than the rest of its depth binds it to the defect. Whether a charge more negative than −1 is stable isn't known, since that turns on an energy that this method can't give. The hybrid ran only on its structures, so a level beside a charge of −2 isn't settled here either.", "As the Fermi level rises through the gap, the defect's charge seems to go from +1 to 0, then −1, then −2, then −3. (+1/0) lies 4.11 eV above the valence-band top and 1.01 eV below the conduction-band bottom. (0/−1) lies 4.38 eV above the valence-band top and 0.74 eV below the conduction-band bottom. (−1/−2) isn't settled, and came out 4.96 eV above the valence-band top and 0.17 eV below the conduction-band bottom. (−2/−3) isn't settled, and came out 4.97 eV above the valence-band top and 0.15 eV below the conduction-band bottom.", "Counting from the valence-band top, the study from r²SCAN's energies, in the same gap, has (+1/0) at 3.91 eV; (0/−1) unsettled at 4.29 eV; (−1/−2) at 4.73 eV; (−2/−3) at 4.93 eV. That study's energy at a charge of 0 isn't plain r²SCAN's, whose self-interaction tends to spread a carrier. The trapped electron's energy is taken from its orbital, as calculated in the same structure without that carrier. Not all of that study's levels are settled.", "At a charge of +1, it has 2 Ge at 2.17 to 2.41 Å, where O had 2 Ge at 1.73 Å, and lies 0.6 Å off the site, and one Ge atom has moved 0.8 Å away from the defect's site. At a charge of 0, with one unpaired electron and 90% of the atoms' spin on one Ti, it has 2 Ge at 2.22 to 2.39 Å, where O had 2 Ge at 1.73 Å, and lies 0.5 Å off the site, and one Ge atom has moved 0.8 Å away from the defect's site. At a charge of −1, it has 1 Ge at 2.28 Å, 1 Ti at 2.56 Å and 2 O at 2.61 Å, where O had 2 Ge at 1.73 Å and 1 O at 2.74 Å (of which 1 Ge is now 3.11 Å away), and lies 2.0 Å off the site, and one O atom has moved 0.7 Å away from the defect's site. At a charge of −2, with one unpaired electron and 52% of the atoms' spin on two Ge and one Ti, it has 1 Ge at 2.41 Å, 1 Ti at 2.57 Å and 5 O at 2.59 to 2.94 Å, where O had 2 Ge at 1.73 Å and 2 O at 2.74 to 2.82 Å (of which 1 Ge is now 3.15 Å away), and lies 2.0 Å off the site, and one O atom has moved 0.7 Å away from the defect's site. At a charge of −3, it has 1 Ge at 2.51 Å, 1 Ti at 2.58 Å and 6 O at 2.64 to 2.99 Å, where O had 2 Ge at 1.73 Å and 3 O at 2.74 to 2.98 Å (of which 1 Ge is now 3.20 Å away), and lies 2.1 Å off the site, and one O atom has moved 0.7 Å away from the defect's site.", "With self-interaction taken out, the study in r²SCAN traps an electron 1.21 eV from the conduction-band bottom, at a charge of 0. Methods can differ by half an eV or more on such a carrier, even on one structure.", "At a charge of −3 at least one starting structure didn't settle, or rearranged the whole cell, and is left out. It didn't settle on every site, so a lower one may have been missed. That near the conduction-band bottom, and at so high a charge, (−1/−2) and (−2/−3) may not lie in the gap at all, given the error of the correction for the cell's size.", "At a charge of −1, −2 and −3 it has moved so far that it is really an interstitial beside a vacancy. Only the nearest neighbours are listed, so longer bonds may be left out."]}, "run_times": {"this_property": ["Our DFT code, r²SCAN single point (18 atoms, 36 k-points): 8 s on 4 vCPUs (AMD EPYC).", "Our DFT code, HSE06 single point with band energies (18 atoms, 30 k-points, bands at 3 k-points): 69 s on 16 vCPUs (AMD EPYC).", "Our DFT code, r²SCAN single point with band energies (18 atoms, 90 k-points, bands at 4 k-points): 14 s on 4 vCPUs (AMD EPYC).", "Our DFT code, r²SCAN DFPT Γ-point phonons, permittivity and Born charges with their ground state (18 atoms, 36 k-points, further k-points of its own for the field's response): 34 s on 16 vCPUs (AMD EPYC).", "pydefect, finite-size charge corrections, 35 runs: 1 to 3 s each on 4 vCPUs (AMD EPYC), summing to 74 s.", "Its runs, timed or not, include those on the perfect crystal, and the semilocal search for the defect's structures."]}}